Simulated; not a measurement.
{"series": "Ions by the loss of X from ScH2X, in the gas", "what_changes": "the ligand X", "about": "These values are gathered from the members' own records, and the series may have further members that aren't given here. A pair of members is compared in the methods that have both. The methods disagree on it if two put it in opposite orders, each by more than any stated margin, and it's otherwise too close to tell if one is within that margin. Signs are counted likewise. A percentage is null where the mean size is within the margin. Agreement between methods doesn't show that they're right.", "quantities": [{"quantity": "the threshold at 0 K of dissociative attachment, with the electron on what is lost, in eV", "methods_and_checks": ["A threshold is the least energy that an electron has to bring for the parts at rest, with no barrier or resonance calculated, and a negative one means that the step gives out energy. Single points in PySCF, in a triple-zeta basis with diffuse functions (quadruple zeta for CCSD(T)), on ωB97X-D3(BJ) structures, with a shared spin–orbit shift and, unless the value is vertical, zero-point energy. A member may never have been made. Each ion has the lowest form that any start reached. Other isomers weren't searched for, and may lie lower. Thresholds of attachment aren't checked against measurements."], "members": [{"member": "e⁻ + ScH3 → ScH2 + H⁻ (X = H)", "ωB97M-V": 2.22, "PBE0-D3(BJ)": 2.26, "r²SCAN-D4": 2.23, "B2GP-PLYP-D3(BJ)": 2.44, "CCSD(T)": 2.39}, {"member": "e⁻ + ScH2(NH2) → ScH2 + NH2⁻ (X = NH2, amido)", "ωB97M-V": 3.68, "PBE0-D3(BJ)": 3.72, "r²SCAN-D4": 3.72, "B2GP-PLYP-D3(BJ)": 3.77, "CCSD(T)": 3.85}, {"member": "e⁻ + ScH2(OH) → ScH2 + OH⁻ (X = OH, hydroxo)", "ωB97M-V": 3.85, "PBE0-D3(BJ)": 3.85, "r²SCAN-D4": 3.88, "B2GP-PLYP-D3(BJ)": 3.94, "CCSD(T)": 4.07}], "agreement": {"margin": 0.05, "all methods": {"on_each_member's_sign": {"agree": 3, "disagree": 0}, "on_each_pair's_order": {"agree": 3, "disagree": 0}}, "PBE0-D3(BJ) against ωB97M-V": {"on_each_member's_sign": {"agree": 3, "disagree": 0}, "on_each_pair's_order": {"agree": 3, "disagree": 0}, "mean_difference": 0.0267, "mean_absolute_difference_as_percent_of_the_mean_size": 0.8, "mean_absolute_difference_in_changes_between_members_as_percent_of_their_mean_size": 2.5}, "r²SCAN-D4 against ωB97M-V": {"on_each_member's_sign": {"agree": 3, "disagree": 0}, "on_each_pair's_order": {"agree": 3, "disagree": 0}, "mean_difference": 0.0267, "mean_absolute_difference_as_percent_of_the_mean_size": 0.8, "mean_absolute_difference_in_changes_between_members_as_percent_of_their_mean_size": 1.8}, "B2GP-PLYP-D3(BJ) against ωB97M-V": {"on_each_member's_sign": {"agree": 3, "disagree": 0}, "on_each_pair's_order": {"agree": 3, "disagree": 0}, "mean_difference": 0.133, "mean_absolute_difference_as_percent_of_the_mean_size": 4.1, "mean_absolute_difference_in_changes_between_members_as_percent_of_their_mean_size": 8.0}, "CCSD(T) against ωB97M-V": {"on_each_member's_sign": {"agree": 3, "disagree": 0}, "on_each_pair's_order": {"agree": 3, "disagree": 0}, "mean_difference": 0.187, "mean_absolute_difference_as_percent_of_the_mean_size": 5.7, "mean_absolute_difference_in_changes_between_members_as_percent_of_their_mean_size": 3.1}}}, {"quantity": "the threshold at 0 K of dissociative ionisation, in eV", "methods_and_checks": ["A threshold is the least energy that an electron has to bring for the parts at rest, with no barrier or resonance calculated, and a negative one means that the step gives out energy. Single points in PySCF, in a triple-zeta basis with diffuse functions (quadruple zeta for CCSD(T)), on ωB97X-D3(BJ) structures, with a shared spin–orbit shift and, unless the value is vertical, zero-point energy. A member may never have been made. Each ion has the lowest form that any start reached. Other isomers weren't searched for, and may lie lower. The check that follows covers only the members that are marked as within it. On 16 measured thresholds of dissociative ionisation (of halomethanes, three hydrides and three carbonyls), ωB97M-V is off by a mean of 0.25 eV (2.1%), which passes the limit of 3% that was set beforehand, as do its trends."], "members": [{"member": "e⁻ + ScH3 → ScH2⁺ + H + 2 e⁻ (X = H)", "note": "The methods disagree on the spin of ScH2⁺: the triplet is lower in PBE0-D3(BJ), by up to 0.02 eV. The relaxed ScH2⁺ is taken as the singlet in every method.", "ωB97M-V": 9.68, "PBE0-D3(BJ)": 9.58, "r²SCAN-D4": 9.63, "B2GP-PLYP-D3(BJ)": 9.68, "CCSD(T)": 9.81}, {"member": "e⁻ + ScH2(NH2) → ScH2⁺ + NH2 + 2 e⁻ (X = NH2, amido)", "note": "The methods disagree on the spin of ScH2⁺: the triplet is lower in PBE0-D3(BJ), by up to 0.02 eV. The relaxed ScH2⁺ is taken as the singlet in every method.", "ωB97M-V": 11.04, "PBE0-D3(BJ)": 11.0, "r²SCAN-D4": 10.98, "B2GP-PLYP-D3(BJ)": 11.16, "CCSD(T)": 11.27}, {"member": "e⁻ + ScH2(OH) → ScH2⁺ + OH + 2 e⁻ (X = OH, hydroxo)", "note": "The methods disagree on the spin of ScH2⁺: the triplet is lower in PBE0-D3(BJ), by up to 0.02 eV. The relaxed ScH2⁺ is taken as the singlet in every method.", "ωB97M-V": 12.25, "PBE0-D3(BJ)": 12.17, "r²SCAN-D4": 12.22, "B2GP-PLYP-D3(BJ)": 12.42, "CCSD(T)": 12.55}], "agreement": {"margin": 0.05, "all methods": {"on_each_member's_sign": {"agree": 3, "disagree": 0}, "on_each_pair's_order": {"agree": 3, "disagree": 0}}, "PBE0-D3(BJ) against ωB97M-V": {"on_each_member's_sign": {"agree": 3, "disagree": 0}, "on_each_pair's_order": {"agree": 3, "disagree": 0}, "mean_difference": -0.0733, "mean_absolute_difference_as_percent_of_the_mean_size": 0.7, "mean_absolute_difference_in_changes_between_members_as_percent_of_their_mean_size": 2.3}, "r²SCAN-D4 against ωB97M-V": {"on_each_member's_sign": {"agree": 3, "disagree": 0}, "on_each_pair's_order": {"agree": 3, "disagree": 0}, "mean_difference": -0.0467, "mean_absolute_difference_as_percent_of_the_mean_size": 0.4, "mean_absolute_difference_in_changes_between_members_as_percent_of_their_mean_size": 1.2}, "B2GP-PLYP-D3(BJ) against ωB97M-V": {"on_each_member's_sign": {"agree": 3, "disagree": 0}, "on_each_pair's_order": {"agree": 3, "disagree": 0}, "mean_difference": 0.0967, "mean_absolute_difference_as_percent_of_the_mean_size": 0.9, "mean_absolute_difference_in_changes_between_members_as_percent_of_their_mean_size": 6.6}, "CCSD(T) against ωB97M-V": {"on_each_member's_sign": {"agree": 3, "disagree": 0}, "on_each_pair's_order": {"agree": 3, "disagree": 0}, "mean_difference": 0.22, "mean_absolute_difference_as_percent_of_the_mean_size": 2.0, "mean_absolute_difference_in_changes_between_members_as_percent_of_their_mean_size": 6.6}}}, {"quantity": "the threshold at 0 K of dissociative attachment, with the electron on what remains, in eV", "methods_and_checks": ["A threshold is the least energy that an electron has to bring for the parts at rest, with no barrier or resonance calculated, and a negative one means that the step gives out energy. Single points in PySCF, in a triple-zeta basis with diffuse functions (quadruple zeta for CCSD(T)), on ωB97X-D3(BJ) structures, with a shared spin–orbit shift and, unless the value is vertical, zero-point energy. A member may never have been made. Each ion has the lowest form that any start reached. Other isomers weren't searched for, and may lie lower. Thresholds of attachment aren't checked against measurements."], "members": [{"member": "e⁻ + ScH3 → ScH2⁻ + H (X = H)", "note": "In ωB97M-V, ScH2⁻ is a mixture of spins (⟨S²⟩ is 0.46, against 0.00 for a pure singlet), and no energy is corrected for that.", "ωB97M-V": 2.34, "PBE0-D3(BJ)": 2.07, "r²SCAN-D4": 2.08, "B2GP-PLYP-D3(BJ)": 2.3, "CCSD(T)": 2.26}, {"member": "e⁻ + ScH2(NH2) → ScH2⁻ + NH2 (X = NH2, amido)", "note": "In ωB97M-V, ScH2⁻ is a mixture of spins (⟨S²⟩ is 0.46, against 0.00 for a pure singlet), and no energy is corrected for that.", "ωB97M-V": 3.7, "PBE0-D3(BJ)": 3.49, "r²SCAN-D4": 3.42, "B2GP-PLYP-D3(BJ)": 3.78, "CCSD(T)": 3.73}, {"member": "e⁻ + ScH2(OH) → ScH2⁻ + OH (X = OH, hydroxo)", "note": "In ωB97M-V, ScH2⁻ is a mixture of spins (⟨S²⟩ is 0.46, against 0.00 for a pure singlet), and no energy is corrected for that.", "ωB97M-V": 4.91, "PBE0-D3(BJ)": 4.66, "r²SCAN-D4": 4.66, "B2GP-PLYP-D3(BJ)": 5.04, "CCSD(T)": 5.01}], "agreement": {"margin": 0.05, "all methods": {"on_each_member's_sign": {"agree": 3, "disagree": 0}, "on_each_pair's_order": {"agree": 3, "disagree": 0}}, "PBE0-D3(BJ) against ωB97M-V": {"on_each_member's_sign": {"agree": 3, "disagree": 0}, "on_each_pair's_order": {"agree": 3, "disagree": 0}, "mean_difference": -0.243, "mean_absolute_difference_as_percent_of_the_mean_size": 6.7, "mean_absolute_difference_in_changes_between_members_as_percent_of_their_mean_size": 2.3}, "r²SCAN-D4 against ωB97M-V": {"on_each_member's_sign": {"agree": 3, "disagree": 0}, "on_each_pair's_order": {"agree": 3, "disagree": 0}, "mean_difference": -0.263, "mean_absolute_difference_as_percent_of_the_mean_size": 7.2, "mean_absolute_difference_in_changes_between_members_as_percent_of_their_mean_size": 1.2}, "B2GP-PLYP-D3(BJ) against ωB97M-V": {"on_each_member's_sign": {"agree": 3, "disagree": 0}, "on_each_pair's_order": {"agree": 3, "disagree": 0}, "mean_difference": 0.0567, "mean_absolute_difference_as_percent_of_the_mean_size": 2.3, "mean_absolute_difference_in_changes_between_members_as_percent_of_their_mean_size": 6.6}, "CCSD(T) against ωB97M-V": {"on_each_member's_sign": {"agree": 3, "disagree": 0}, "on_each_pair's_order": {"agree": 3, "disagree": 0}, "mean_difference": 0.0167, "mean_absolute_difference_as_percent_of_the_mean_size": 1.9, "mean_absolute_difference_in_changes_between_members_as_percent_of_their_mean_size": 7.0}}}]}